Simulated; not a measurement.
{"formula": "FrNiBr3", "space_group": "P6_3/mmc", "property": "relaxed structure and formation energy", "method": {"name": "r²SCAN+U+rVV10 (U = 2.4 eV on Ni)", "program": "dft", "known_error": "On oxides and halides with a U in our tests, it missed measured formation enthalpies by 0.03 eV per atom and volumes by 2% on average."}, "notes": ["DFT took every step of the relaxation. No distortion of lower symmetry was looked for, except any that an order of spins or orbitals brings, so the crystal may be unstable against one.", "The values with spin–orbit coupling rest on a further run, with no atom moved and the spins started along c. All the others leave it out.", "The hull is built from a list of measured and predicted phases of these elements, in the same method. Most of those were relaxed by a learned potential and then loosely by DFT, which in a few left the potential's cell as it was.", "The energies of the metals with a U, and of O₂, F₂ and Cl₂, each have a shift that is fitted to measured formation enthalpies.", "The formation energy is relative to bcc Fr (a calculated form, as the solid has never been made), Ni's fitted energy and solid Br₂.", "Our list of phases has no other structure of this formula, so none was compared.", "Nearly all the compounds of Fr from which the hull is built are copies of like elements' compounds, so a missing competing phase is likelier than usual.", "Francium has no stable isotope, so this crystal is radioactive.", "Its gap is called direct or indirect in the zone of the magnetic cell, which is twice as large as the crystal's primitive cell and folds its bands.", "In our tests on five chlorides and bromides, the gap in r²SCAN with a U was up to 1.5 eV too narrow.", "With spin–orbit coupling a gap in r²SCAN+U+rVV10 is usually too narrow, so it needn't be nearer the real one than the gap without.", "r²SCAN+U+rVV10 can choose the wrong magnetic order, or give one to a crystal that really has none."], "structure": {"cell": {"a": 7.554, "c": 6.245}, "sites": [["Fr", "2c", "1/3", "2/3", 0.25], ["Ni", "2a", 0, 0, 0], ["Br", "6h", 0.8442, 0.6884, 0.25]], "relaxed_in": "r²SCAN+U+rVV10 (U = 2.4 eV on Ni)", "before_relaxation": {"source": "a guess, made by putting other elements into another crystal's structure, with its cell estimated from like compounds, by learned potentials and a fit to DFT's volumes", "space_group": "P6_3/mmc", "cell": {"a": 7.71, "c": 6.416}, "sites": [["Fr", "2c", "1/3", "2/3", 0.25], ["Ni", "2a", 0, 0, 0], ["Br", "6h", 0.8465, 0.693, 0.25]]}}, "values": {"formation_energy_eV_per_atom": -1.247, "energy_above_hull_meV_per_atom": 0, "band_gap_eV": 2.77, "gap_is_direct": false, "least_direct_gap_eV": 2.79, "density_g_per_cm3": 5.61, "volume_Å3_per_atom": 30.86, "magnetic_order": "antiferromagnetic", "kind_of_order_is_decided_in_this_method": true, "net_moment_μB_per_formula_unit": 0.0, "formation_energy_with_spin_orbit_eV_per_atom": -1.244, "band_gap_with_spin_orbit_eV": 2.64, "dimensions_of_bonding": 3, "is_polar": false, "nearest_neighbours_Å": {"Ni–Br": 2.57, "Fr–Br": 3.78}, "neighbours": {"Fr": "12 Br (6 at 3.78 and 6 at 3.89 Å) [FrBr₁₂ anticuboctahedron]", "Ni": "6 Br at 2.57 Å [NiBr₆ octahedron, angles 87 to 93°]", "Br": "2 Ni at 2.57 Å (75° apart) and 4 Fr (2 at 3.78 and 2 at 3.89 Å)"}, "shortest_distances_of_other_pairs_Å": {"Ni–Ni": 3.12}, "lowest_mixture_of_other_formulas": [{"formula": "NiBr2", "space_group": "R-3m", "share_of_atoms": 0.6, "formation_energy_eV_per_atom": -0.666, "structure_is_from": "the Materials Project"}, {"formula": "FrBr", "space_group": "Pm-3m", "share_of_atoms": 0.4, "formation_energy_eV_per_atom": -1.992, "structure_is_by_analogy": true}], "energy_above_that_mixture_meV_per_atom": -51}, "notes_on_the_results": {"notes": ["Through its 6 Br, Ni shares faces with 2 Ni. That count leaves out Fr.", "The relaxed crystal is itself among the listed phases, one built by analogy with a form of CsNiBr₃.", "Occupations of the d shells' natural orbitals, out of 1 for each spin, with U = 2.4 eV on Ni: Ni, majority 1.00 × 5 and minority 1.00 × 3, 0.20 × 2."]}, "run_times": {"relaxation_and_ground_state": ["r²SCAN+U+rVV10 single point, 7 runs: from 22 s (10 atoms, 36 k-points, light settings) to 1.7 min (10 atoms, 150 k-points, spin-polarised) on 4 vCPUs (Intel Xeon), summing to 6.3 min.", "r²SCAN+U+rVV10 single point, 5 runs (spin-polarised): from 29 s (20 atoms, 32 k-points, light settings) to 97 s (20 atoms, 108 k-points) on 16 vCPUs (Intel Xeon), summing to 3.9 min.", "r²SCAN+U+rVV10 relaxation (10 atoms, 36 k-points, spin-polarised, 5 steps): 65 s on 16 vCPUs (Intel Xeon).", "r²SCAN+U+rVV10 single point with band energies, 3 runs (20 atoms, spin-polarised): from 64 s (12 k-points, bands at 10 k-points) to 2.0 min (108 k-points, bands at 48 k-points) on 16 vCPUs (Intel Xeon), summing to 5.0 min.", "r²SCAN+U+rVV10+SOC single point with band energies (20 atoms, 12 k-points, bands at 10 k-points): 5.9 min on 16 vCPUs (Intel Xeon).", "r²SCAN+U+rVV10+SOC single point with band energies (20 atoms, 12 k-points, with a search for the band edges over many further k-points): 27 min on 32 vCPUs (Intel Xeon).", "Together these used 19 vCPU-hours."]}}